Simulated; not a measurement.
{"material": "amorphous SiO₂/largely crystalline HfO₂ with an oxide layer of 50% Li and 50% Mg", "family": "dipole layers between amorphous silica and largely crystalline hafnia", "design": {"dopant": "Li", "codopant": "Mg", "share": 50}, "added_cations_1e14_per_cm2": {"Li": 3.63, "Mg": 3.63}, "method": "Learned potentials made this structure. NEP89 quenched the two films, and PET-MAD relaxed them, and then, with every mass set to 25 u, melted the middle of the stack at 5000 K, held it at 3200 K for 4.5 ps, cooled it to 1400 K in 9 ps and then to 100 K, and relaxed it. r²SCAN at 500 eV (PAW, Γ point, dipole correction) then relaxed it for up to 12 steps, towards 0.12 eV/Å. Atoms tagged 0 stayed where the potentials put them, and those tagged 2 moved as one body. The undoped stacks' and crystalline oxides' values were calculated beforehand in the DFT code, with the same PAW files. A threshold shift is the vacuum step of a blank, which is the same stack with a layer of HfO₂, less this stack's.", "check_against_measurements": "This method missed its check: for six elements, differences between mean shifts were 0.32 V off, where 0.25 was allowed and predicting no change gives 0.44. That supports a large change's direction, and not its size. The other quantities are unchecked. No measured shift was compared for Li.", "limits": "There is no silicon channel, gate metal or fixed charge, and the layer was put at the interface by hand. The potentials have no explicit long-range electrostatics. PET-MAD's energies favour large dipoles more than r²SCAN's do, so it probably exaggerates differences between layers. The slab's free faces can set its gap. The melt's height is fixed by an assumed volume for each oxide, which the added thickness mostly repeats.", "note": "This is one small glass. Its step scatters from glass to glass by 0.6 to 1.2 V, depending on the layer, so only the mean of many is a prediction. A state's shares are as the DFT code divides it among the atoms, and another division would give other shares.", "zero_of_the_shifts": "The blank only adds HfO₂ to HfO₂, which should shift nothing, yet its vacuum step lies 0.26 ± 0.05 V from that of the stack with no layer, for an unknown cause. So the zero of these shifts is unsure by about that much, and those from the blank were mostly more negative than the measured ones.", "threshold_shift_of_all_cells_V": {"mean": -0.678, "standard_error": 0.085, "cells": 128, "mean_from_the_stack_with_no_layer": -0.414}, "r2SCAN": {"vacuum_step_hafnia_less_silica_eV": -0.849, "slab_gap_eV": 4.419, "highest_filled_state_shares": {"Si": 0.01, "O": 0.94, "Hf": 0.03, "Li": 0.0, "Mg": 0.01}, "lowest_empty_state_shares": {"Si": 0.0, "O": 0.4, "Hf": 0.6, "Li": 0.0, "Mg": 0.0}, "threshold_shift_V": -1.064, "largest_force_left_eV_per_angstrom": 0.107, "dopants": {"Li": {"effective_coordination_number": 3.73, "oxygen_bond_angstrom": 2.024, "share_of_its_oxygens_on_Si": 0.55, "share_of_its_oxygens_on_Hf": 0.64}, "Mg": {"effective_coordination_number": 3.76, "oxygen_bond_angstrom": 1.995, "share_of_its_oxygens_on_Si": 0.85, "share_of_its_oxygens_on_Hf": 0.38}}, "Si_O_Si_bridges": 39, "oxygens_on_one_Si": 19, "O_O_bonds": 0}, "structure_from_the_learned_potentials": {"cell_angstrom": [10.5, 10.5, 28.0], "elements": "Si Si O O O O Si Si O Si Si Si O O Si O O O O O Si Si Si O Si Si O O Si Si O Si O O O O O Si Si O O O O O O O O O O O Si O Si O O O Si O O O Si O O O O O O O O Si Si O O O O O O O O Hf Hf O Hf Hf O O Hf O O Hf Hf O O O Hf O O O O O O O Hf O O Hf Hf Hf Hf O O Hf Hf O O O Hf Hf O O O O O O Hf O O Hf Hf O O O O Hf O O Hf O O O Hf O Hf O Li Li O Mg Mg O Mg Li O O O Li Mg O", "tags": "01010001011101111101010101100000111011110001101110110101101000011001101012222211222222211221121212121111111222211221222111212212121221111122111111111111111111", "positions_angstrom": [[0.085, 1.847, 6.467], [2.055, 7.303, 10.617], [5.733, 1.923, 9.129], [1.083, 5.969, 10.679], [9.48, 2.924, 5.836], [9.494, 8.159, 6.407], [8.336, 3.964, 6.462], [0.854, 0.916, 15.43], [6.788, 7.422, 6.177], [3.27, 3.472, 11.572], [6.922, 1.975, 10.218], [3.311, 1.202, 13.707], [6.843, 3.628, 5.888], [4.17, 4.673, 12.007], [5.901, 8.074, 10.986], [0.971, 7.0, 16.424], [6.876, 6.647, 10.815], [1.27, 8.728, 10.856], [8.656, 5.58, 6.358], [0.066, 9.991, 15.361], [0.212, 9.227, 6.758], [0.435, 4.581, 11.134], [4.4, 2.756, 8.734], [10.251, 2.089, 15.456], [8.275, 7.118, 6.839], [8.003, 7.616, 9.999], [1.599, 3.625, 11.745], [4.267, 8.167, 5.396], [3.259, 9.254, 6.146], [3.869, 7.798, 8.514], [1.657, 8.867, 6.034], [5.261, 3.991, 6.149], [3.519, 2.081, 12.368], [7.129, 8.952, 10.345], [3.14, 7.341, 11.799], [4.216, 2.88, 5.524], [3.516, 7.582, 17.151], [8.662, 0.432, 11.877], [9.804, 5.813, 13.732], [3.513, 3.205, 9.978], [1.594, 2.156, 5.918], [10.28, 0.24, 6.271], [2.362, 7.375, 8.942], [4.765, 8.03, 9.85], [9.317, 1.798, 12.501], [8.092, 7.309, 8.459], [8.338, 1.616, 9.479], [3.627, 10.172, 13.348], [6.991, 3.461, 10.817], [3.715, 9.208, 7.716], [7.292, 4.385, 14.875], [9.74, 10.362, 10.723], [5.203, 6.975, 6.075], [9.408, 7.301, 13.446], [8.313, 3.641, 8.043], [7.107, 0.878, 11.432], [10.479, 9.119, 9.972], [0.012, 2.103, 8.068], [9.533, 7.826, 10.361], [4.516, 6.73, 7.514], [3.172, 1.799, 6.195], [5.078, 5.465, 5.449], [3.427, 1.845, 7.806], [9.816, 4.808, 12.355], [10.014, 3.718, 10.086], [3.462, 0.288, 5.638], [4.916, 3.97, 7.761], [4.034, 1.861, 14.982], [7.088, 4.451, 13.263], [9.313, 2.744, 8.937], [1.728, 6.782, 14.982], [0.502, 9.185, 8.376], [1.665, 1.19, 14.021], [4.369, 4.237, 20.792], [1.893, 2.481, 22.549], [4.702, 5.986, 22.603], [9.952, 2.479, 22.604], [1.893, 5.984, 22.55], [8.528, 9.877, 13.095], [9.686, 5.963, 17.261], [3.259, 9.483, 21.076], [7.142, 9.485, 22.548], [5.847, 7.732, 22.178], [0.595, 4.228, 22.179], [4.369, 0.734, 20.792], [1.841, 7.734, 20.591], [0.594, 7.73, 22.178], [5.854, 6.145, 18.122], [1.992, 0.959, 16.652], [0.598, 0.729, 22.179], [8.51, 9.482, 21.076], [7.496, 2.818, 15.296], [8.27, 4.467, 17.102], [9.622, 0.731, 20.791], [3.891, 2.369, 16.98], [7.092, 7.73, 20.591], [7.731, 10.288, 15.806], [1.893, 9.482, 22.549], [0.514, 9.17, 18.174], [7.143, 5.985, 22.551], [8.088, 2.633, 18.87], [2.942, 9.614, 18.775], [6.915, 4.312, 18.527], [5.342, 3.631, 17.536], [2.97, 2.406, 18.824], [1.894, 7.652, 18.403], [1.71, 4.298, 18.475], [3.258, 5.986, 21.077], [5.844, 0.732, 22.179], [4.701, 9.482, 22.603], [7.139, 2.482, 22.548], [4.404, 9.426, 17.08], [3.764, 8.225, 13.579], [9.952, 5.98, 22.601], [1.842, 4.233, 20.593], [5.077, 8.847, 15.205], [8.508, 2.48, 21.077], [8.509, 5.98, 21.076], [4.699, 2.486, 22.604], [0.504, 6.094, 18.761], [5.123, 0.828, 17.282], [0.856, 5.638, 14.218], [9.619, 4.228, 20.792], [9.864, 0.802, 17.697], [3.259, 2.485, 21.076], [7.091, 0.732, 20.592], [0.473, 2.615, 18.778], [5.844, 4.234, 22.18], [9.512, 2.769, 17.325], [7.089, 4.234, 20.593], [8.33, 5.99, 19.002], [1.842, 0.735, 20.592], [9.62, 7.731, 20.789], [7.164, 7.678, 18.528], [5.713, 8.988, 18.356], [0.3, 4.302, 16.964], [9.184, 9.586, 17.0], [2.98, 4.274, 16.786], [4.37, 7.734, 20.79], [9.952, 9.48, 22.603], [1.242, 0.625, 18.587], [3.343, 6.467, 14.895], [4.456, 5.681, 16.688], [8.264, 9.408, 18.876], [0.557, 2.377, 13.03], [6.549, 1.332, 16.021], [3.043, 5.872, 18.961], [6.019, 4.914, 11.744], [8.341, 3.439, 12.232], [6.035, 5.241, 15.5], [6.894, 9.257, 14.269], [8.638, 1.4, 14.605], [1.719, 8.184, 14.12], [8.84, 5.184, 14.89], [5.633, 8.307, 12.543], [6.517, 0.286, 18.832], [10.329, 8.931, 13.688], [8.488, 7.62, 16.898]]}, "structure_after_r2SCAN": {"cell_angstrom": [10.5, 10.5, 28.0], "elements": "Si Si O O O O Si Si O Si Si Si O O Si O O O O O Si Si Si O Si Si O O Si Si O Si O O O O O Si Si O O O O O O O O O O O Si O Si O O O Si O O O Si O O O O O O O O Si Si O O O O O O O O Hf Hf O Hf Hf O O Hf O O Hf Hf O O O Hf O O O O O O O Hf O O Hf Hf Hf Hf O O Hf Hf O O O Hf Hf O O O O O O Hf O O Hf Hf O O O O Hf O O Hf O O O Hf O Hf O Li Li O Mg Mg O Mg Li O O O Li Mg O", "tags": "01010001011101111101010101100000111011110001101110110101101000011001101012222211222222211221121212121111111222211221222111212212121221111122111111111111111111", "positions_angstrom": [[0.085, 1.847, 6.467], [2.048, 7.236, 10.596], [5.733, 1.923, 9.129], [1.076, 5.911, 10.67], [9.48, 2.924, 5.836], [9.494, 8.159, 6.407], [8.336, 3.964, 6.462], [0.868, 0.754, 15.154], [6.788, 7.422, 6.177], [3.272, 3.429, 11.536], [6.908, 1.959, 10.234], [3.33, 1.052, 13.456], [6.843, 3.628, 5.888], [4.177, 4.579, 12.087], [5.939, 7.994, 10.941], [0.878, 6.92, 16.175], [6.899, 6.565, 10.771], [1.26, 8.664, 10.879], [8.656, 5.58, 6.358], [0.02, 9.871, 15.099], [0.212, 9.227, 6.758], [0.442, 4.508, 11.111], [4.4, 2.756, 8.734], [10.327, 1.982, 15.132], [8.275, 7.118, 6.839], [8.041, 7.544, 10.006], [1.607, 3.563, 11.736], [4.267, 8.167, 5.396], [3.259, 9.254, 6.146], [3.869, 7.798, 8.514], [1.657, 8.867, 6.034], [5.261, 3.991, 6.149], [3.553, 1.951, 12.139], [7.182, 8.886, 10.362], [3.196, 7.227, 11.7], [4.216, 2.88, 5.524], [3.425, 7.516, 16.945], [8.622, 0.344, 11.778], [9.809, 5.774, 13.558], [3.507, 3.308, 9.926], [1.594, 2.156, 5.918], [10.28, 0.24, 6.271], [2.362, 7.375, 8.942], [4.803, 8.033, 9.816], [9.287, 1.686, 12.43], [8.092, 7.309, 8.459], [8.334, 1.63, 9.498], [3.712, 10.042, 13.102], [6.975, 3.397, 10.925], [3.715, 9.208, 7.716], [7.34, 4.375, 14.987], [9.723, 10.293, 10.647], [5.203, 6.975, 6.075], [9.425, 7.24, 13.178], [8.313, 3.641, 8.043], [7.059, 0.794, 11.38], [10.492, 9.056, 9.948], [0.012, 2.103, 8.068], [9.581, 7.738, 10.327], [4.516, 6.73, 7.514], [3.172, 1.799, 6.195], [5.078, 5.465, 5.449], [3.427, 1.845, 7.806], [9.773, 4.67, 12.29], [10.069, 3.712, 10.009], [3.462, 0.288, 5.638], [4.916, 3.97, 7.761], [4.029, 1.721, 14.743], [7.124, 4.479, 13.352], [9.313, 2.744, 8.937], [1.706, 6.718, 14.776], [0.502, 9.185, 8.376], [1.686, 0.985, 13.746], [4.301, 4.105, 20.504], [1.824, 2.35, 22.262], [4.634, 5.854, 22.316], [9.883, 2.347, 22.316], [1.825, 5.852, 22.262], [8.503, 9.769, 12.97], [9.579, 5.888, 16.969], [3.191, 9.351, 20.789], [7.073, 9.353, 22.26], [5.778, 7.6, 21.89], [0.527, 4.097, 21.891], [4.301, 0.602, 20.505], [1.773, 7.602, 20.303], [0.526, 7.598, 21.89], [5.743, 6.058, 17.98], [1.976, 0.788, 16.392], [0.529, 0.598, 21.891], [8.442, 9.35, 20.788], [7.673, 2.71, 15.156], [8.004, 4.462, 16.721], [9.553, 0.599, 20.504], [3.787, 2.246, 16.729], [7.024, 7.598, 20.303], [7.684, 10.222, 15.589], [1.824, 9.35, 22.262], [0.444, 9.085, 17.914], [7.075, 5.853, 22.263], [7.997, 2.572, 18.516], [2.871, 9.506, 18.545], [6.771, 4.226, 18.284], [5.167, 3.534, 17.388], [2.844, 2.231, 18.553], [1.794, 7.556, 18.146], [1.558, 4.166, 18.19], [3.19, 5.854, 20.789], [5.776, 0.601, 21.891], [4.633, 9.351, 22.315], [7.071, 2.35, 22.26], [4.319, 9.363, 16.919], [3.799, 8.116, 13.476], [9.884, 5.848, 22.313], [1.773, 4.101, 20.306], [5.048, 8.744, 15.076], [8.44, 2.348, 20.79], [8.441, 5.849, 20.788], [4.631, 2.354, 22.317], [0.44, 5.975, 18.472], [5.071, 0.757, 17.064], [0.88, 5.589, 13.962], [9.551, 4.097, 20.505], [9.781, 0.722, 17.373], [3.191, 2.353, 20.788], [7.023, 0.6, 20.304], [0.351, 2.499, 18.463], [5.776, 4.102, 21.892], [9.335, 2.642, 16.917], [7.021, 4.102, 20.306], [8.271, 5.855, 18.702], [1.774, 0.603, 20.304], [9.552, 7.6, 20.501], [7.083, 7.568, 18.255], [5.662, 8.908, 18.139], [0.101, 4.185, 16.707], [9.143, 9.468, 16.748], [2.82, 4.114, 16.516], [4.302, 7.603, 20.502], [9.883, 9.348, 22.315], [1.152, 0.574, 18.326], [3.305, 6.361, 14.751], [4.299, 5.566, 16.578], [8.221, 9.283, 18.609], [0.486, 2.345, 13.063], [6.47, 1.233, 15.722], [2.99, 5.714, 18.636], [6.027, 4.871, 11.846], [8.26, 3.299, 12.419], [5.924, 5.142, 15.438], [6.881, 9.108, 14.111], [8.677, 1.089, 14.39], [1.742, 8.131, 13.942], [8.918, 5.259, 14.816], [5.687, 8.158, 12.507], [6.503, 0.193, 18.519], [10.376, 8.86, 13.383], [8.371, 7.532, 16.607]]}, "run_times": ["melt and quench of 2 cells with the learned potential PET-MAD, 64 runs (158 atoms): 2,810 to 4,881 s each on 4 vCPUs (AMD EPYC, Intel Xeon).", "r²SCAN relaxation, 128 runs (158 atoms): 86 to 916 s each on 16 vCPUs (AMD EPYC, Intel Xeon).", "HSE06 single point, 4 runs (158 atoms): 367 to 1,049 s each on 16 vCPUs (AMD EPYC, Intel Xeon)."]}